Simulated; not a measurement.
{"formula": "MoTe2", "space_group": "P6_3/mmc", "property": "electric field gradients and quadrupole couplings", "method": {"name": "r²SCAN+rVV10", "program": "dft", "known_error": "In our tests on 74 crystals, 83 quadrupole couplings of various elements lay typically 10% from the measured ones, and within 25% four times in five, though small ones can be far off."}, "notes": ["The gradients are for atoms at rest. Vzz is the tensor's principal value of largest size. A coupling is the size of eQVzz/h, for the isotope's tabulated quadrupole moment Q (Stone, IAEA, INDC(NDS)-0833, 2021).", "Spin–orbit coupling is left out, which can move the gradients at and beside Te. In our tests it moved some heavy elements' by next to nothing, and Bi's in Bi₂Se₃ by over half.", "The remaining notes are on the crystal's structure and ground state.", "Without spin–orbit coupling, a narrow gap in r²SCAN+rVV10 of a compound of Sb, Te, Hg or Tl can be too wide as well as too narrow."], "values": {"sites": {"Mo": {"Vzz_1e21_V_per_m2": -7.16, "asymmetry": 0.0, "Vzz_axis": "along c", "isotope": "95Mo", "quadrupole_coupling_size_MHz": 3.81, "highest_NQR_line_MHz": 1.14}, "Te": {"Vzz_1e21_V_per_m2": -19.5, "asymmetry": 0.0}}}, "structure": {"cell": {"a": 3.542, "c": 14.18}, "sites": [["Mo", "2c", "1/3", "2/3", 0.25], ["Te", "4f", "1/3", "2/3", 0.6234]], "relaxed_in": "r²SCAN+rVV10", "starting_structure": "a measured one from the Crystallography Open Database"}, "ground_state": {"method": "r²SCAN+rVV10", "program": "dft", "energy_above_hull_meV_per_atom": 0, "magnetic_order": "none"}, "notes_on_the_results": {"notes": ["By Löwdin's projections, Mo's d orbitals hold 5.46 electrons, and dxy + dx²−y² − (dxz + dyz)/2 − dz² is −0.01, with z along the axis of Vzz. These counts move charge from anions to cations, so they compare only between sites with like neighbours, and to about 0.03 electron. A positive imbalance makes Vzz more positive, but uneven p orbitals, which aren't counted, often outweigh it."]}, "run_times": {"this_property": ["r²SCAN+rVV10 single point with electric field gradients (6 atoms, 363 k-points): 4 s on 4 vCPUs (AMD EPYC).", "r²SCAN+rVV10 single point (6 atoms, 363 k-points): 14 s on 4 vCPUs (AMD EPYC).", "Together these used 72 vCPU-seconds."]}}